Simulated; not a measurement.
{"formula": "(NH4)6Sb4(SO4)3F12", "space_group": "P3", "property": "the electronic and static permittivities, Born charges and optical vibrations at Γ", "method": {"name": "the dielectric response, starting from the crystal as relaxed in revPBE", "program": "our DFT code", "run_in": "revPBE", "as_run": ["Our DFT code calculated the response to a field and the vibrations at Γ by perturbation theory in revPBE, for the relaxed crystal."], "by_quantity": ["birefringence: revPBE, of the electrons alone, at long wavelengths; in size", "refractive index: revPBE, of the electrons alone, at long wavelengths"], "in_general": "Perturbation theory gives the electronic permittivity and, except in most magnets, the Born charges. Where it can't take the ground state's functional, another stands in. Harmonic vibrations give the ions' part. Against measurements, r²SCAN's electronic permittivity was typically 5% off (HSE06's 2%), at worst 31% high or 66% low, and the top frequency 3%. Across 120 crystals, r²SCAN's static permittivity was typically 4% off below 20, and 21% above. Our DFT code gives the electrons' response and force constants. A repeat uses VASP. Our own scripts take slopes where runs give only forces or Berry phases, impose symmetry and sum rules, find the modes, and apply Gonze and Lee's formulas."}, "notes": ["Our DFT code calculated the response to a field and the vibrations at Γ by perturbation theory in revPBE, for the relaxed crystal."], "caution": "Some of these results are doubtful; see the notes after them.", "structure": {"cell": {"a": 20.335, "c": 7.246}, "sites": [["N", "3d", 0.0736, 0.309, 0], ["N", "3d", 0.0563, 0.468, 0.6462], ["N", "3d", 0.0792, 0.7237, 0.4482], ["N", "3d", 0.2513, 0.1877, 0.7689], ["N", "3d", 0.3481, 0.1339, 0.3091], ["N", "3d", 0.4966, 0.4383, 0.1065], ["H", "3d", 0.0006, 0.5323, 0.1089], ["H", "3d", 0.0729, 0.2906, 0.1336], ["H", "3d", -0.0238, 0.7881, 0.6793], ["H", "3d", 0.1019, 0.2911, 0.9126], ["H", "3d", 0.0782, 0.468, 0.5144], ["H", "3d", 0.0306, 0.6751, 0.491], ["H", "3d", 0.0574, 0.5189, 0.6663], ["H", "3d", 0.0984, 0.369, -0.0036], ["H", "3d", 0.0883, 0.4638, 0.754], ["H", "3d", 0.0652, 0.7663, 0.434], ["H", "3d", 0.0973, 0.7148, 0.3223], ["H", "3d", 0.1211, 0.7388, 0.5479], ["H", "3d", 0.2489, 0.1361, 0.7551], ["H", "3d", 0.2407, 0.1957, 0.9065], ["H", "3d", 0.2653, -0.019, 0.9516], ["H", "3d", 0.3046, 0.2311, 0.7284], ["H", "3d", 0.2919, 0.124, 0.3181], ["H", "3d", 0.3488, 0.0859, 0.3485], ["H", "3d", 0.4781, 0.3995, -0.0009], ["H", "3d", 0.3846, 0.1776, 0.3979], ["H", "3d", 0.367, 0.1476, 0.1747], ["H", "3d", 0.4222, -0.0013, 0.6536], ["H", "3d", 0.4923, 0.411, 0.2317], ["H", "3d", 0.5538, 0.477, 0.0805], ["Sb", "1a", 0, 0, -0.0101], ["Sb", "1b", "1/3", "2/3", 0.423], ["Sb", "1c", "2/3", "1/3", 0.3183], ["Sb", "3d", 0.0362, 0.1697, 0.539], ["Sb", "3d", 0.1795, 0.6792, 0.9048], ["Sb", "3d", 0.4804, 0.1876, 0.8075], ["S", "3d", 0.1396, 0.5093, 0.139], ["S", "3d", 0.1756, 0.1555, 0.2656], ["S", "3d", 0.4619, 0.3224, 0.6003], ["O", "3d", 0.0261, 0.83, 0.4388], ["O", "3d", 0.0185, 0.9008, 0.1768], ["O", "3d", 0.0901, 0.457, 0.2862], ["O", "3d", 0.132, 0.4631, -0.0324], ["O", "3d", 0.1106, 0.5641, 0.0912], ["O", "3d", 0.1973, 0.0978, 0.3264], ["O", "3d", 0.221, 0.5535, 0.1922], ["O", "3d", 0.2357, 0.2127, 0.1436], ["O", "3d", 0.3844, 0.313, 0.5985], ["O", "3d", 0.4512, 0.2409, 0.5685], ["O", "3d", 0.4999, 0.3482, 0.7831], ["O", "3d", 0.5095, 0.3712, 0.4467], ["F", "3d", 0.0582, 0.2571, 0.373], ["F", "3d", 0.0863, 0.6145, 0.7568], ["F", "3d", 0.0861, 0.015, 0.82], ["F", "3d", 0.1126, 0.2393, 0.7229], ["F", "3d", 0.1245, 0.7099, 0.079], ["F", "3d", 0.2383, 0.4242, 0.7368], ["F", "3d", 0.2472, 0.6519, 0.5833], ["F", "3d", 0.2306, 0.0361, 0.6729], ["F", "3d", 0.3865, 0.1758, 0.9214], ["F", "3d", 0.4292, 0.0997, 0.6369], ["F", "3d", 0.4609, 0.1038, -0.0016], ["F", "3d", 0.5794, 0.2648, 0.1714]], "relaxed_in": "revPBE", "starting_structure": "one from the Crystallography Open Database (Waskowska and Lis, Acta Crystallographica C (39,1983-), 1988), to which we added H by geometry, and in which we moved one misplaced Sb site"}, "values": {"electronic_permittivity": 2.15, "static_permittivity": null, "refractive_index": 1.465, "birefringence": 0.018, "lowest_optical_vibration_at_Γ_in_cm⁻¹": -17, "highest_vibration_at_Γ_without_the_longitudinal_shift_in_cm⁻¹": 3463, "highest_vibration_at_Γ_with_the_longitudinal_shift_in_cm⁻¹": 3463}, "notes_on_the_results": {"notes": ["Electronic permittivity ε∞, with the ions held: 2.13 in the plane of a and b and 2.18 along c, with a mean of 2.15. Well below the gap and above the vibrations, the mean gives a refractive index of 1.465, and the birefringence is 0.018, with the higher index for a field along c.", "Born charges in e, as means over directions, with their range over an element's sites: N −0.70 to −0.64, H +0.31 to +0.71, Sb +2.52 to +3.64, S +3.21 to +3.41, O −1.75 to −1.33, F −1.19 to −0.86.", "The static permittivity is too unsure to count as a result. A polar vibration, at 17i cm⁻¹, is too near zero to tell whether the crystal would distort, since for such a vibration a real frequency under 24 cm⁻¹ can't be told from an imaginary one. From the electrons and the real vibrations alone, the static permittivity would be 7.79 in the plane of a and b and 7.95 along c, with a mean of 7.84.", "Optical vibrations at Γ, without the longitudinal shift, run from 17i to 3463 cm⁻¹, and number 546. The lowest one's kinetic energy is 57% Sb, 21% F and 13% O, and the highest one's 93% H. With the field that a long polar wave brings, the highest frequency in any direction is 3463 cm⁻¹.", "By site, the lowest vibration's kinetic energy is 43% Sb3 and 14% F12."], "on_the_method": {"caveats": ["The static permittivity is too unsure to count as a result. A polar vibration, at 17i cm⁻¹, is too near zero to tell whether the crystal would distort, since for such a vibration a real frequency under 24 cm⁻¹ can't be told from an imaginary one.", "Its layers, chains or molecules are all but unbound in this functional, so its volume probably depends on where the relaxation stopped."]}}, "run_times": {"this_calculation": ["Our DFT code, revPBE DFPT Γ-point phonons, permittivity and Born charges with their ground state (183 atoms, 6 k-points, further k-points of its own for the field's response): 2.1 h on 16 vCPUs (Intel Xeon)."]}}